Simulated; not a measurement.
{"formula": "La5Ga2Ge5", "space_group": "C2/m", "property": "Bader charges", "method": {"name": "r²SCAN, with Bader's analysis of the density", "program": "our DFT code", "known_error": "In our tests on over 100 crystals, our DFT code's and VASP's mean charges of an element differed by 0.01 e in the median, and by about 0.3 e at most, in perchlorates, where our DFT code's match a calculation with all the electrons."}, "notes": ["Sites are numbered by element in the order of the structure's list, and are given only where an element's atoms differ by 0.05 e or more.", "A Bader charge is not an oxidation state: in a salt it's usually smaller, and in an alloy it also counts how the atoms share the space.", "Our own script averages the atoms' charges, and gives any maximum of the density on a bond between two like atoms of a non-metal or metalloid to those atoms.", "Electrons between the atoms, as in an electride, count as an atom's unless the density has a maximum there."], "structure": {"cell": {"a": 15.437, "b": 4.252, "c": 11.761, "beta": 127.48}, "sites": [["La", "2a", 0, 0, 0], ["La", "4i", 0.3173, 0, 0.421], ["La", "4i", 0.3708, 0, 0.1779], ["Ga", "4i", 0.3791, 0, 0.7361], ["Ge", "2c", 0, 0, 0.5], ["Ge", "4i", 0.0635, 0, 0.3199], ["Ge", "4i", 0.301, 0, 0.8688]], "relaxed_in": "r²SCAN", "starting_structure": "a calculated one from the Alexandria database"}, "values": {"mean_charges_e": {"La": 1.39, "Ga": -0.47, "Ge": -1.2}, "charges_of_unlike_sites_e": {"La1": 1.47, "La2": 1.37, "La3": 1.38, "Ge1": -1.01, "Ge2": -1.08, "Ge3": -1.43}, "mean_basin_volumes_Å3": {"La": 24.1, "Ga": 20.9, "Ge": 28.9}}, "ground_state": {"method": "r²SCAN", "program": "our DFT code", "energy_above_hull_meV_per_atom": 50, "magnetic_order": "none"}, "run_times": {"this_property": ["Our DFT code, r²SCAN single point with Bader charges (12 atoms, 300 k-points): 36 s on 16 vCPUs (Intel Xeon)."]}}